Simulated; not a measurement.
{"formula": "Fe2AuAl", "space_group": "I4/mmm", "property": "Mössbauer parameters", "of": {"nucleus": "197Au"}, "method": {"name": "r²SCAN", "program": "dft", "known_error": "Those of linear gold(I) were 11 to 38% too small, and those of square-planar gold(III) up to 1.9 mm/s off, most of all where the measured one is near zero. These runs use the DFT code's usual PAW data, as the ground state did."}, "notes": ["The hyperfine field rests on the calculated magnetic order, leaves out its orbital and dipolar parts, which can be as large, and isn't given as a value. It has hardly been tested at this nucleus, and may be several times off.", "Spin–orbit coupling is left out, which can move the gradients at and beside Au. In our tests it moved some heavy elements' by next to nothing, and Bi's in Bi₂Se₃ by over half.", "The gradients are those of the magnetic state, whose order, uneven filling of the orbitals or slight distortion can give a site a gradient or an asymmetry that the structure's symmetry forbids.", "The line was fitted to shifts from −1.47 to +2.45 mm/s, so one outside that range may be further off.", "The remaining notes are on the crystal's structure and ground state.", "r²SCAN puts the magnetic metals Cr, Fe and Co too low in energy beside many of their compounds, so one that has been made can seem unstable, most of all where that element is among its competing phases.", "r²SCAN can give a metal moments that are too large, or that the real one lacks, and can choose the wrong order."], "values": {"sites": {"Au": {"isomer_shift_mm_per_s": null, "quadrupole_splitting_mm_per_s": -2.44, "Vzz_1e21_V_per_m2": -23.0, "asymmetry": 0, "Vzz_axis": "along c", "contact_hyperfine_field_T": null}}}, "structure": {"cell": {"a": 3.666, "c": 8.233}, "sites": [["Fe", "4d", 0, 0.5, 0.25], ["Au", "2a", 0, 0, 0], ["Al", "2b", 0, 0, 0.5]], "relaxed_in": "r²SCAN", "starting_structure": "a calculated one from the Alexandria database"}, "ground_state": {"method": "r²SCAN", "program": "dft", "energy_above_hull_meV_per_atom": 54, "magnetic_order": "ferromagnetic"}, "notes_on_the_results": {"notes": ["The parameters are for atoms at rest. Velocities are for the γ ray of 77.3 keV. The splitting has the sign of eQVzz, for the ground level's tabulated quadrupole moment Q of +547 mb (Stone, IAEA, INDC(NDS)-0833, 2021).", "At Au the isomer shift comes out as +4.24 mm/s.", "At Au the calculation gives a contact hyperfine field of −104.4 T, counted as positive along the crystal's net spin moment.", "By Löwdin's projections in the DFT code, Au's d orbitals hold 9.57 electrons, and dxy + dx²−y² − (dxz + dyz)/2 − dz² is −0.03, with z along the axis of Vzz. These counts move charge from anions to cations, so they compare only between sites with like neighbours, and to about 0.03 electron. A positive imbalance makes Vzz more positive, but uneven p orbitals, which aren't counted, often outweigh it.", "The isomer shift is against a source in Pt, from the density at the nucleus by a straight line that is fitted to the measured shifts of 12 sites. It misses those by nearly a fifth of their range, so the shift isn't given as a value."]}, "run_times": {"this_property": ["r²SCAN single point with electric field gradients (4 atoms, 21,296 k-points, spin-polarised): 77 s on 16 vCPUs (Intel Xeon).", "r²SCAN single point with electric field gradients on a coarser k-mesh as a check (4 atoms, 7,776 k-points, spin-polarised): 3.9 min on 4 vCPUs (Intel Xeon).", "r²SCAN single point (4 atoms, 3,888 k-points, spin-polarised): 1.7 min on 4 vCPUs (Intel Xeon).", "Together these used 43 vCPU-minutes."]}}